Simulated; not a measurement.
{"formula": "C4H8N6", "space_group": "P2_1/c", "property": "spin–orbit splittings at the band edges", "method": {"name": "r²SCAN with spin–orbit coupling", "program": "dft", "known_error": "In our tests on 11 semiconductors with no atom heavier than tellurium, r²SCAN's split-off energies were typically 5% under the measured ones (in Carrier and Wei, arXiv:cond-mat/0403409), while its gaps are usually too narrow, and its spin splittings have had only one test against measurement (Sakano et al., arXiv:1205.3005)."}, "notes": ["The bands, and so the gap, were made self-consistent with spin–orbit coupling, with no atom moved.", "The crystal has an inversion, which with time reversal keeps every level twofold, so no band's spins are split.", "Coordinates of k are in the reciprocal axes of the conventional cell.", "The remaining notes are on the crystal's structure and ground state.", "In a crystal of molecules, the gap in r²SCAN+rVV10 was typically 35 to 45% narrower than by G₀W₀ in our tests."], "values": {"r²SCAN_gap_without_the_coupling_eV": 3.34, "r²SCAN_gap_with_the_coupling_eV": 3.34, "valence_top_at": "near k = (0.5, 0.37, 0)", "conduction_bottom_at": "zone-boundary point k = (0.5, 0, 0)", "valence_spin_splitting_meV": 0, "valence_spin_splitting_coefficient_α_eV_Å": 0, "conduction_spin_splitting_meV": 0, "conduction_spin_splitting_coefficient_α_eV_Å": 0}, "structure": {"cell": {"a": 7.276, "b": 7.425, "c": 11.811, "beta": 98.54}, "sites": [["C", "4e", 0.114, 0.2414, 0.059], ["C", "4e", 0.1212, 0.1679, 0.2699], ["C", "4e", 0.1669, 0.1136, 0.156], ["C", "4e", 0.376, 0.727, 0.053], ["H", "4e", 0.0291, 0.6873, 0.2357], ["H", "4e", 0.0215, 0.1551, 0.584], ["H", "4e", 0.0497, 0.173, 0.9818], ["H", "4e", 0.1697, 0.0677, 0.3348], ["H", "4e", 0.1855, 0.2021, 0.7954], ["H", "4e", 0.239, 0.1937, 0.5373], ["H", "4e", 0.3856, 0.6518, 0.2211], ["H", "4e", 0.4812, 0.5009, 0.1287], ["N", "4e", 0.2512, 0.5387, 0.6542], ["N", "4e", 0.2867, 0.5325, 0.4477], ["N", "4e", 0.3007, 0.6058, 0.5557], ["N", "4e", 0.3499, 0.6532, 0.3861], ["N", "4e", 0.4059, 0.6963, 0.9457], ["N", "4e", 0.4099, 0.6159, 0.1414]], "relaxed_in": "r²SCAN+rVV10", "starting_structure": "a measured one from the Crystallography Open Database"}, "ground_state": {"method": "r²SCAN+rVV10", "program": "dft", "energy_above_hull_meV_per_atom": 265, "magnetic_order": "none"}, "notes_on_the_results": {"notes": ["Without the coupling, neither edge is a threefold level that lies clear of the other bands, so no split-off energy is given."]}, "run_times": {"this_property": ["r²SCAN single point, 2 runs (72 atoms): 10 s (18 k-points) and 19 s (60 k-points) on 16 vCPUs (Intel Xeon).", "r²SCAN single point with band energies, 3 runs (72 atoms, 18 k-points): from 6 s (bands at 15 k-points) to 35 s (bands at 70 k-points) on 16 vCPUs, summing to 69 s.", "r²SCAN+SOC single point with band energies (72 atoms, 18 k-points, with a search for the band edges over many further k-points): 55 s on 16 vCPUs (Intel Xeon).", "Together these used 41 vCPU-minutes."]}}